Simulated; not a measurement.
{"formula": "ScGa4", "space_group": "Imma", "property": "relaxed structure and formation energy", "method": {"name": "r²SCAN", "program": "dft", "known_error": "On alloys and other crystals with few anions or none in our tests, it missed measured formation enthalpies by 0.05 eV per atom and volumes by 1.5% on average. Its competing phases and elements may have used any of our builds. Put on one zero, their energies agreed within 0.13 meV per atom in nine of ten, but about one magnetic run in fifty ended in another state."}, "notes": ["The hull is built from a list of measured and predicted phases of these elements, in the same method. Most of those were relaxed by a learned potential and then loosely by DFT, which in a few left the potential's cell as it was.", "In our tests the cohesive energies of 22 transition metals missed by 0.4 eV per atom on average, and a compound carries its elements' errors in proportion.", "The states at the Fermi level are averaged over about 0.1 eV.", "A label such as Ga1 counts that element's sites, in the structure's order.", "The formation energy is relative to hcp Sc (ferromagnetic in r²SCAN, unlike the real metal; the moments lower that metal by about 40 meV per Sc atom) and α-Ga.", "Our list of phases has no other structure of this formula, so none was compared."], "values": {"formation_energy_eV_per_atom": -0.341, "energy_above_hull_meV_per_atom": 69, "cohesive_energy_eV_per_atom": 3.42, "band_gap_eV": 0.0, "states_at_fermi_level_per_eV_per_atom": 0.29, "unenhanced_sommerfeld_coefficient_mJ_per_K2_per_mol_of_atoms": 0.68, "density_g_per_cm3": 6.27, "volume_Å3_per_atom": 17.14, "magnetic_order": "none", "dimensions_of_bonding": 3, "is_polar": false, "nearest_neighbours_Å": {"Ga–Ga": 2.56, "Sc–Ga": 2.86}, "neighbours": {"Sc": "13 Ga at 2.86 to 3.08 Å", "Ga1": "8 Ga (2 at 2.66, 4 at 2.97 and 2 at 2.98 Å) and 4 Sc at 2.98 Å [cuboctahedron]", "Ga2": "10 Ga (4 at 2.82, 2 at 2.96 and 4 at 2.97 Å) and 3 Sc (1 at 2.86 and 2 at 2.98 Å)", "Ga3": "8 Ga at 2.56 to 3.24 Å and 3 Sc (2 at 2.96 and 1 at 3.08 Å)"}, "lowest_mixture_of_other_formulas": [{"formula": "ScGa3", "space_group": "Pm-3m", "share_of_atoms": 0.8, "formation_energy_eV_per_atom": -0.513, "structure_is_from": "the Materials Project"}, {"formula": "Ga", "share_of_atoms": 0.2}], "energy_above_that_mixture_meV_per_atom": 69}, "structure": {"cell": {"a": 4.29, "b": 5.952, "c": 13.428}, "sites": [["Sc", "4e", 0, 0.25, 0.3932], ["Ga", "4a", 0, 0, 0], ["Ga", "4e", 0, 0.25, 0.6059], ["Ga", "8h", 0, 0.0224, 0.8019]], "relaxed_in": "r²SCAN", "before_relaxation": {"source": "a calculated one from the Alexandria database", "space_group": "Imma", "cell": {"a": 4.242, "b": 5.986, "c": 14.006}, "sites": [["Sc", "4e", 0, 0.25, 0.3995], ["Ga", "4a", 0, 0, 0], ["Ga", "4e", 0, 0.25, 0.6077], ["Ga", "8h", 0, 0.0103, 0.8032]]}}, "notes_on_the_results": {"notes": ["DFT reaches this structure both by itself and after a learned potential has taken the relaxation's first steps. No distortion of lower symmetry was looked for, except any that an order of spins or orbitals brings, so the crystal may be unstable against one.", "No lower state came from starting with parallel or opposed spins.", "Its electrons could fill whole bands, but these overlap the next by at least 0.94 eV."]}, "run_times": {"relaxation_and_ground_state": ["The learned potential PET-MAD, first guess at the structure, which DFT may not use (10 atoms): 12 s on 4 vCPUs (Intel Xeon).", "r²SCAN single point, 8 runs (10 atoms): from 8 s (48 k-points, spin-polarised) to 24 s (200 k-points, spin-polarised, light settings) on 4 vCPUs (AMD EPYC), summing to 1.9 min.", "r²SCAN single point, 4 runs (20 atoms, spin-polarised, light settings): from 9 s (100 k-points) to 12 s (120 k-points) on 16 vCPUs (AMD EPYC), summing to 43 s.", "r²SCAN relaxation, 2 runs (10 atoms, 7 steps): 10 s (240 k-points) and 18 s (540 k-points) on 16 vCPUs (AMD EPYC).", "r²SCAN relaxation (10 atoms, 96 k-points, 5 steps): 14 s on 4 vCPUs (AMD EPYC).", "r²SCAN single point with band energies (10 atoms, 243 k-points, bands at 220 k-points): 12 s on 16 vCPUs (AMD EPYC).", "Together these used 31 vCPU-minutes."]}}